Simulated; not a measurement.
{"formula": "ZrTe", "space_group": "P6_3/mmc", "property": "electric field gradients and quadrupole couplings", "method": {"name": "r²SCAN", "program": "dft", "known_error": "In our tests on 74 crystals, 83 quadrupole couplings of various elements lay typically 10% from the measured ones, and within 25% four times in five, though small ones can be far off."}, "notes": ["The gradients are for atoms at rest. Vzz is the tensor's principal value of largest size. A coupling is the size of eQVzz/h, for the isotope's tabulated quadrupole moment Q (Stone, IAEA, INDC(NDS)-0833, 2021).", "Spin–orbit coupling is left out, which can move the gradients at and beside Te. In our tests it moved some heavy elements' by next to nothing, and Bi's in Bi₂Se₃ by over half.", "The remaining notes are on the crystal's structure and ground state.", "A real form can lie above another if it is made at high pressure or temperature. DFT can also misrank two forms, as r²SCAN puts rutile above anatase, and hcp Co above bcc."], "caution": "Some of these results are doubtful; see the notes after them.", "structure": {"cell": {"a": 3.759, "c": 7.882}, "sites": [["Zr", "2a", 0, 0, 0], ["Te", "2c", "1/3", "2/3", 0.25]], "relaxed_in": "r²SCAN", "starting_structure": "a calculated one from the Alexandria database"}, "values": {"sites": {"Zr": {"Vzz_1e21_V_per_m2": -0.2, "asymmetry": 0.0, "Vzz_axis": "along c", "isotope": "91Zr", "quadrupole_coupling_size_MHz": 0.845, "highest_NQR_line_MHz": 0.254}, "Te": {"Vzz_1e21_V_per_m2": 7.9, "asymmetry": 0.0}}}, "ground_state": {"method": "r²SCAN", "program": "dft", "energy_above_hull_meV_per_atom": 82, "magnetic_order": "none"}, "notes_on_the_results": {"notes": ["At Zr, a coarser mesh of k-points changes the gradient by 13%.", "At Te, a coarser mesh of k-points may change the gradient by up to a quarter, or by 0.04 × 10²¹ V/m² where it is small.", "The remaining notes are on the crystal's structure and ground state.", "The crystal lies 82 meV per atom above another structure of this formula, a measured one (COD 1541211) in space group P-6m2."]}, "run_times": {"this_property": ["r²SCAN single point with electric field gradients (4 atoms, 12,600 k-points): 11 s on 16 vCPUs (AMD EPYC).", "r²SCAN single point with electric field gradients (4 atoms, 5,324 k-points): 12 s on 4 vCPUs (AMD EPYC).", "Together these used 3.7 vCPU-minutes."]}}